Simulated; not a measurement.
{"formula": "Nb2MnGa3", "space_group": "R-3m", "property": "electric field gradients and quadrupole couplings", "method": {"name": "r²SCAN", "program": "dft", "known_error": "In our tests on 74 crystals, none a known magnet or with a U, 83 quadrupole couplings lay typically 10% from the measured ones, but small ones can be far off, and in four salts with nearly degenerate d orbitals Fe's Mössbauer splittings were mostly 1.6 to 3 times too large."}, "notes": ["The gradients are for atoms at rest. Vzz is the tensor's principal value of largest size. A coupling is the size of eQVzz/h, for the isotope's tabulated quadrupole moment Q (Stone, IAEA, INDC(NDS)-0833, 2021).", "The remaining notes are on the crystal's structure and ground state.", "r²SCAN can give a metal moments that are too large, or that the real one lacks, and can choose the wrong order."], "caution": "Some of these results are doubtful; see the notes after them.", "structure": {"cell": {"a": 5.094, "c": 12.193}, "sites": [["Nb", "6c", 0, 0, 0.3754], ["Mn", "3a", 0, 0, 0], ["Ga", "9d", 0.5, 0, 0.5]], "relaxed_in": "r²SCAN", "starting_structure": "a calculated one from the Alexandria database"}, "values": {"sites": {"Nb": {"Vzz_1e21_V_per_m2": 1.56, "asymmetry": 0.39, "isotope": "93Nb", "quadrupole_coupling_size_MHz": 12.0, "highest_NQR_line_MHz": 1.98}, "Mn": {"Vzz_1e21_V_per_m2": 0.94, "asymmetry": 0.2, "isotope": "55Mn", "quadrupole_coupling_size_MHz": 7.52, "highest_NQR_line_MHz": 2.24}, "Ga": {"Vzz_1e21_V_per_m2": -7.27, "asymmetry": 0.33, "isotope": "69Ga", "quadrupole_coupling_size_MHz": 30.0, "highest_NQR_line_MHz": 15.3}}}, "ground_state": {"method": "r²SCAN", "program": "dft", "energy_above_hull_meV_per_atom": 13, "magnetic_order": "antiferromagnetic"}, "notes_on_the_results": {"notes": ["By Löwdin's projections, Ga's p orbital along the axis of Vzz holds 0.97 electrons, and the two across it 0.76 each on average. These counts move charge from anions to cations, so they compare only between sites with like neighbours, and to about 0.03 electron. In our tests such counts followed large changes of a gradient, but not always those of about 10%.", "At Nb and Mn, a coarser mesh of k-points may change the gradient by up to a quarter, or by 0.04 × 10²¹ V/m² where it is small.", "The gradients are those of the magnetic state, whose order, uneven filling of the orbitals or slight distortion can give a site a gradient or an asymmetry that the structure's symmetry forbids. Where it makes a site's atoms differ, the largest is given. Vzz runs from +1.27 to +1.56 at Nb. An NQR line leaves out the hyperfine field of that order, which would split it."]}, "run_times": {"this_property": ["r²SCAN single point with electric field gradients, 2 runs (24 atoms, spin-polarised): 2.3 min (300 k-points) and 3.4 min (588 k-points) on 16 vCPUs (AMD EPYC).", "r²SCAN single point (24 atoms, 256 k-points, spin-polarised): 2.7 min on 16 vCPUs (AMD EPYC).", "Together these used 2.2 vCPU-hours."]}}